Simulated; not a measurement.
{"formula": "Cu2InAlS4", "space_group": "I-4", "property": "self-trapping of a carrier as a small polaron", "of": {"carrier": "hole"}, "method": {"name": "r²SCAN supercell at one k-point, searched from several distortions in PBEsol, with the carrier's self-interaction avoided by taking its energy from an orbital of the distorted, neutral cell and its forces from a run with a twentieth of it", "program": "VASP 6.6.1, with our DFT code for the permittivities", "known_error": "In 34 cases in oxides and halides, of which only three were free holes, it agreed with measurement on whether a carrier traps itself."}, "notes": ["A starting distortion around a single atom was calculated for Cu and S, and for no other element.", "Only a few of the crystal's bonds and sites were distorted, so a trap elsewhere isn't ruled out.", "The remaining notes are on the crystal's structure and ground state.", "r²SCAN puts Cu's and Ag's filled d levels too high, so such a compound's gap is typically 0.6 to 1.1 eV too narrow, and can close."], "structure": {"cell": {"a": 5.406, "c": 10.805}, "sites": [["Cu", "2a", 0, 0, 0], ["Cu", "2c", 0, 0.5, 0.25], ["In", "2b", 0, 0, 0.5], ["Al", "2d", 0, 0.5, 0.75], ["S", "8g", 0.2319, 0.2399, 0.8674]], "relaxed_in": "r²SCAN", "starting_structure": "a calculated one from the Materials Project"}, "values": {"trapping_energy_eV": 0.0}, "ground_state": {"method": "r²SCAN", "program": "our DFT code", "energy_above_hull_meV_per_atom": 5, "magnetic_order": "none"}, "notes_on_the_results": {"notes": ["The supercell has 48 atoms, and its images lie 10.1 Å apart. In that cell, at one mean-value k-point, away from Γ, VASP relaxed six starting distortions with PBEsol, in which none bound the hole, and then the likeliest of them with r²SCAN. In r²SCAN, at that k-point, the undistorted cell's highest filled orbital is 71% on Cu and 28% on S, counting only what lies within spheres about the atoms.", "No self-trapped hole was found. From the likeliest starting structure it spread too far to count as localised in both functionals, even when the forces that it exerts on the atoms were artificially increased. So the trapping energy is given as 0. A large polaron, wider than the cell, isn't ruled out."]}, "run_times": {"this_property": ["Our DFT code, r²SCAN single point (8 atoms, 75 k-points): 6 s on 4 vCPUs (Intel Xeon 6975P-C).", "Our DFT code, r²SCAN DFPT Γ-point phonons, permittivity and Born charges with their ground state (8 atoms, 128 k-points, further k-points of its own for the field's response): 32 s on 16 vCPUs (AMD EPYC 9R45)."]}}